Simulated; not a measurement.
{"formula": "Ag3AsS4", "space_group": "Pmn2_1", "property": "point defect", "of": {"defect": "interstitial H"}, "method": {"name": "DD-RSH-CAM supercell at one k-point, with the atoms held where r²SCAN left them after a search in PBEsol, and corrected for its size", "program": "VASP 6.6.1, with our DFT code for the band gap and the permittivities, and pydefect 0.10.1 for the correction", "known_error": "This sort of defect wasn't checked systematically, but donors' levels deeper than 0.1 eV were 0.4 eV from measured ones on average, and anion vacancies' 0.2 eV."}, "notes": ["Charges from +1 to −1 were calculated, in a supercell of 48 atoms whose images lie 9.6 Å apart. There, at one mean-value k-point, away from Γ, VASP relaxed twelve defect structures with PBEsol, and then, with r²SCAN, the best at each charge that the defect held. A relaxation stops, often at its first step in the second functional, once it is predicted to gain under 4 meV more in the first or 8 meV in the second, and that gain is counted. One that runs out of steps may have up to 50 meV left. The size correction (after Kumagai and Oba) uses a static permittivity of 9.7 to 10.3 by axis.", "Only its likeliest places were calculated, so a lower one may have been missed. Only the nearest neighbours are listed, so longer bonds may be left out.", "The remaining notes are on the crystal's structure and ground state.", "r²SCAN puts Cu's and Ag's filled d levels too high, so such a compound's gap is typically 0.6 to 1.1 eV too narrow, and can close."], "values": {"host_band_gap_eV": 1.97, "stable_charges": [1, -1], "transition_levels": [{"charges": "+1/-1", "above_valence_band_eV": 1.45, "below_conduction_band_eV": 0.52}]}, "structure": {"cell": {"a": 7.817, "b": 6.987, "c": 6.615}, "sites": [["Ag", "2a", 0, 0.1495, 0], ["Ag", "4b", 0.2327, 0.3096, 0.46], ["As", "2a", 0, 0.8143, 0.4792], ["S", "2a", 0, 0.1029, 0.6101], ["S", "2a", 0, 0.8132, 0.1485], ["S", "4b", 0.2294, 0.6592, 0.5839]], "relaxed_in": "r²SCAN", "starting_structure": "a measured one from the Crystallography Open Database"}, "ground_state": {"method": "r²SCAN", "program": "our DFT code", "energy_above_hull_meV_per_atom": 0, "magnetic_order": "none"}, "notes_on_the_results": {"notes": ["VASP then ran DD-RSH-CAM on three of the defect's structures and on the perfect cell, with the atoms held. Those are the states that were stable in r²SCAN or might become so, and the hybrid hasn't tested any other charge. The valence-band top is the perfect cell's highest level, moved by r²SCAN's step from its k-point to the true top, and the gap of 2.0 eV is DD-RSH-CAM's by our DFT code. DD-RSH-CAM's share of exact exchange falls from 100% at short range to 13% at long range, which is the inverse of the crystal's electronic permittivity, and is half way between at 0.4 Å.", "As the Fermi level rises through the gap, the defect's charge goes from +1 to −1. (+1/−1) lies 1.45 eV above the valence-band top and 0.52 eV below the conduction-band bottom. It takes more than one electron at once (negative U), and there the charge 0 lies 0.38 eV higher.", "Counting from the valence-band top, the study from r²SCAN's energies, in HSE06's gap of 1.6 eV, has (+1/−1) at 0.97 eV. That puts (+1/−1) 0.60 eV below HSE06's conduction-band bottom.", "At a charge of +1, it has 1 S at 1.36 Å, and one Ag atom has moved 0.9 Å away from it. At a charge of −1, it has 1 S at 1.36 Å, and one S atom has moved 0.9 Å towards it."]}, "run_times": {"this_property": ["Our DFT code, r²SCAN DFPT permittivity and Born charges with their ground state (16 atoms, 72 k-points, 294-point k-mesh for the density and further k-points of its own for the field's response): 11 s on one H100 GPU.", "Our DFT code, RPA@r²SCAN dielectric matrix at one q-point with its ground state (16 atoms, 2 k-points, 1,507 empty bands, 150 eV screening cutoff): 40 s on 16 vCPUs (AMD EPYC).", "Our DFT code, DD-RSH-CAM single point (16 atoms, 54 k-points): 3.1 min on 16 vCPUs (AMD EPYC).", "Our DFT code, DD-RSH-CAM's screened stand-in single point with band energies (16 atoms, 54 k-points, bands at 2 k-points): 4.4 min on 16 vCPUs (AMD EPYC).", "Our DFT code, r²SCAN single point (16 atoms, 36 k-points): 10 s on 4 vCPUs (AMD EPYC).", "Our DFT code, HSE06 single point with band energies (16 atoms, 54 k-points, bands at 2 k-points): 3.8 min on 16 vCPUs (AMD EPYC).", "Our DFT code, r²SCAN single point with band energies (16 atoms, 54 k-points, bands at 4 k-points): 17 s on 4 vCPUs (AMD EPYC).", "Our DFT code, r²SCAN DFPT Γ-point phonons, permittivity and Born charges with their ground state (16 atoms, 72 k-points, 294-point k-mesh for the density and further k-points of its own for the field's response): 5.4 min on 16 vCPUs (AMD EPYC).", "pydefect, finite-size charge corrections, 17 runs: 2 to 3 s each on 4 vCPUs (AMD EPYC), summing to 44 s.", "Its runs, timed or not, include those on the perfect crystal, and the semilocal search for the defect's structures."]}}